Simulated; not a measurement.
{"formula": "SrMnAl4", "space_group": "Pmma", "property": "magnetic ground state among collinear orders", "method": {"name": "r²SCAN", "program": "dft", "known_error": "On metals of V to Ni other than oxides and halides in our tests, it told rightly whether a magnet has a net moment or is an antiferromagnet in 82 of 96, made strong magnets' net moments 14% too large on average, and gave moments to 13 of 22 that have no magnetic order. Its competing phases and elements may have used any of our builds. Put on one zero, their energies agreed within 0.13 meV per atom in nine of ten, but about one magnetic run in fifty ended in another state."}, "notes": ["The moments are spins alone, and a site's is that within a sphere whose radius is about 0.4 of its atom's shortest bond.", "A label such as Al1 counts that element's sites, in the structure's order.", "Moments that are too large can reverse the polarisation's sign, as they do in iron.", "In our tests r²SCAN made most magnetic metals' net moments too large, a few by over half. A weak moment can be several times too large, and even a large one may not be real."], "caution": "Some of these results are doubtful; see the notes after them.", "values": {"magnetic_order": "ferromagnetic", "kind_of_order_is_decided_in_this_method": true, "net_moment_μB_per_formula_unit": 2.55, "magnetisation_T": 0.25, "site_moments_μB": {"Mn": 2.63, "Al1": -0.05, "Al2": -0.04, "Al3": -0.03}, "spin_polarisation_at_fermi_level_percent": -61, "list_of_orders": [{"order": "parallel spins", "energy_meV_per_magnetic_atom": 0}, {"order": "spins opposed in none of the Mn–Mn pairs at 4.06 Å, all at 4.83 Å, none at 6.09 Å and all at 7.35 Å", "energy_meV_per_magnetic_atom": 16.3}, {"order": "spins opposed in none of the Mn–Mn pairs at 4.06 Å, 1/4 at 4.83 Å, 1/4 at 6.09 Å and half at 7.35 Å", "energy_meV_per_magnetic_atom": 26}, {"order": "spins opposed in all of the Mn–Mn pairs at 4.06 Å, none at 4.83 Å, all at 6.09 Å and all at 7.35 Å", "energy_meV_per_magnetic_atom": 33}]}, "structure": {"cell": {"a": 7.954, "b": 4.051, "c": 7.363}, "sites": [["Sr", "2e", 0.25, 0, 0.3924], ["Mn", "2e", 0.25, 0, 0.8142], ["Al", "2a", 0, 0, 0], ["Al", "2f", 0.25, 0.5, 0.0461], ["Al", "4j", 0.0628, 0.5, 0.7262]], "relaxed_in": "r²SCAN", "starting_structure": "a calculated one from the Alexandria database"}, "ground_state": {"method": "r²SCAN", "program": "dft", "energy_above_hull_meV_per_atom": 75}, "notes_on_the_results": {"notes": ["By their coarse meshes of k-points, the list's energies can be several meV off.", "The polarisation is averaged over about 0.1 eV, and is negative since it favours the minority spin.", "This is the lowest state found from 19 collinear starts. The list's distances and energies, per Mn, are from rougher runs with fewer k-points, on the structure relaxed from parallel spins. With the two compared states relaxed and with the full k-points, the best other state lies 5.2 meV per Mn higher. The list leaves out further states, from +50 up."]}}